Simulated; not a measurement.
{"material": "amorphous Ta₀.₉Ga₀.₁O₂.₄ on monolayer WSe₂", "family": "amorphous insulators on monolayer channels", "design": {"channel": "WSe2", "host": "Ta", "guest": "Ga", "share": 0.1, "nitrogen": 0}, "what": "one cell of amorphous Ta₀.₉Ga₀.₁O₂.₄", "formula": "Ga3Ta27O72", "method": "Quenched from the melt with the learned potential PET-MAD, which also gave the vibrations, and relaxed with its cell in r²SCAN (our DFT code). The gap with vibrations is from one snapshot, so its difference from the gap at rest is noisy. A gap is at Γ. It passes over one filled level for every 20 anions, and up to as many empty ones that are spread over fewer than ten atoms. The optical permittivity is from r²SCAN in VASP.", "check_against_measurements": {"summary": "This method failed its check, against 20 barriers for holes by photoemission on MoS₂ and WS₂ of one or more layers. A change of insulator was 1.31 eV off (root mean square), where 0.5 was allowed and predicting no change gives 1.28. The values were 1.0 eV off, and the worst, one each of TiO₂ and ZnO, 2.5 eV. Three changes of channel on silica were 0.95 eV off, against 0.57. Six conduction edges by internal photoemission were from 0.4 eV too low to 1.4 eV too high. These figures are from before hydrogen was tethered to the anions in the melt. The channel's gap, which the barrier for electrons subtracts, is unchecked, as are the density, the permittivity and the bonds.", "properties": {}}, "caveats": ["By our own rule, a cell is partly crystallised if its cations' strongest Bragg peak is over half a perfect crystal's. Glassy ones have 0.15 to 0.4 of it, and some lie between.", "The hybrid's gaps of these glasses can miss those of real films by about 2 eV either way. Silica's is 9.9 eV against a measured 8.9 (Afanas'ev and Stesmans, 2000)."], "quench_ps": 14.1, "partly_crystallised": false, "density_g_cm3": 6.94, "optical_permittivity_zz": 4.024, "gap_ev": {"r2scan": 3.924, "hse06": 5.0, "dielectric_dependent_pbe0": 5.752, "dielectric_dependent_pbe0_with_vibrations": 5.378}, "cations": {"Ga": {"anions_around": 4.0, "median_bond_angstrom": 1.86}, "Ta": {"anions_around": 5.444, "median_bond_angstrom": 1.947}}, "largest_force_left_ev_angstrom": 0.019, "structure_from_learned_potential": {"lattice_angstrom": [[11.489, 0.0, 0.0], [0.0, 11.489, 0.0], [0.0, 0.0, 11.489]], "sites_fractional": [["O", 0.3504, 0.2329, 0.0991], ["Ta", 0.8107, 0.1082, 0.5353], ["Ta", 0.937, 0.4305, 0.8035], ["Ta", 0.7347, 0.3661, 0.3721], ["O", 0.3161, 0.9785, 0.1581], ["O", 0.5149, 0.3864, 0.7978], ["O", 0.8759, 0.3656, 0.2989], ["Ta", 0.9894, 0.71, 0.2262], ["Ta", 0.0114, 0.1782, 0.0123], ["O", 0.4095, 0.7736, 0.1712], ["O", 0.5981, 0.6667, 0.1654], ["O", 0.7099, 0.1246, 0.661], ["Ta", 0.2445, 0.5325, 0.837], ["Ta", 0.0463, 0.4217, 0.3193], ["O", 0.6794, 0.5733, 0.9369], ["O", 0.4528, 0.4922, 0.2368], ["O", 0.9979, 0.1066, 0.1654], ["O", 0.9125, 0.7064, 0.0772], ["Ta", 0.2714, 0.8598, 0.2752], ["O", 0.038, 0.3514, 0.6885], ["Ta", 0.213, 0.0771, 0.8008], ["Ga", 0.12, 0.9157, 0.5682], ["O", 0.4764, 0.9013, 0.7631], ["O", 0.3788, 0.7564, 0.6025], ["O", 0.7442, 0.0563, 0.1582], ["O", 0.1556, 0.9805, 0.2968], ["O", 0.8986, 0.543, 0.922], ["O", 0.2852, 0.4694, 0.9798], ["O", 0.9639, 0.3043, 0.9045], ["Ta", 0.8347, 0.8321, 0.6664], ["O", 0.7083, 0.2845, 0.9717], ["O", 0.5159, 0.1146, 0.3165], ["Ta", 0.4762, 0.645, 0.2747], ["O", 0.6224, 0.8886, 0.2818], ["O", 0.0136, 0.544, 0.2137], ["O", 0.0817, 0.2538, 0.3236], ["O", 0.1491, 0.6183, 0.575], ["Ta", 0.5514, 0.7883, 0.0587], ["O", 0.8576, 0.7681, 0.818], ["O", 0.6887, 0.8922, 0.6889], ["O", 0.1088, 0.2968, 0.0782], ["O", 0.9972, 0.4805, 0.46], ["Ta", 0.5337, 0.9891, 0.4], ["O", 0.8915, 0.057, 0.3697], ["O", 0.8616, 0.1111, 0.9744], ["O", 0.0041, 0.7956, 0.6069], ["Ta", 0.0473, 0.0968, 0.3235], ["O", 0.3123, 0.6775, 0.8033], ["O", 0.5274, 0.4057, 0.0366], ["Ga", 0.652, 0.6306, 0.5344], ["O", 0.3406, 0.0377, 0.9185], ["O", 0.0631, 0.1264, 0.7429], ["Ta", 0.5791, 0.0316, 0.7161], ["O", 0.1198, 0.0803, 0.9471], ["O", 0.3897, 0.3026, 0.3157], ["O", 0.1997, 0.9431, 0.7089], ["O", 0.4198, 0.3137, 0.5651], ["O", 0.7691, 0.4062, 0.7898], ["O", 0.2621, 0.173, 0.668], ["Ta", 0.2827, 0.6794, 0.5022], ["O", 0.934, 0.2151, 0.5406], ["O", 0.2765, 0.251, 0.861], ["O", 0.8874, 0.9807, 0.6137], ["O", 0.3651, 0.5335, 0.4878], ["O", 0.3918, 0.9081, 0.3758], ["Ta", 0.8139, 0.6787, 0.9507], ["Ta", 0.4607, 0.7428, 0.7531], ["Ta", 0.7715, 0.9577, 0.2805], ["O", 0.5494, 0.1739, 0.0877], ["O", 0.1361, 0.7704, 0.2058], ["O", 0.3158, 0.692, 0.3357], ["Ta", 0.7015, 0.1245, 0.0063], ["O", 0.0886, 0.526, 0.8294], ["O", 0.5262, 0.9523, 0.0568], ["Ta", 0.0891, 0.2206, 0.6089], ["O", 0.7946, 0.7134, 0.5563], ["Ta", 0.3217, 0.3795, 0.4385], ["O", 0.8789, 0.8446, 0.2467], ["O", 0.0964, 0.0643, 0.5011], ["Ta", 0.3893, 0.2909, 0.7234], ["O", 0.719, 0.2328, 0.4555], ["O", 0.9663, 0.6917, 0.3879], ["Ta", 0.4873, 0.3255, 0.1708], ["O", 0.298, 0.4378, 0.7201], ["O", 0.6465, 0.0457, 0.8794], ["O", 0.195, 0.8224, 0.4547], ["O", 0.7043, 0.4931, 0.4685], ["O", 0.9184, 0.5544, 0.6708], ["O", 0.2043, 0.4567, 0.3363], ["Ta", 0.4064, 0.0674, 0.0611], ["O", 0.4956, 0.7269, 0.9209], ["O", 0.6335, 0.3392, 0.2487], ["O", 0.4823, 0.1584, 0.7594], ["Ta", 0.6403, 0.4167, 0.8976], ["Ta", 0.9843, 0.6295, 0.5466], ["Ga", 0.2468, 0.3162, 0.0056], ["O", 0.5154, 0.0254, 0.5624], ["O", 0.5769, 0.6565, 0.6765], ["O", 0.7092, 0.9963, 0.4416], ["O", 0.5565, 0.6745, 0.4129], ["O", 0.7075, 0.8004, 0.012], ["O", 0.1932, 0.3075, 0.509]]}, "structure_after_r2scan": {"lattice_angstrom": [[11.779, -0.025, 0.074], [-0.025, 11.575, -0.35], [0.074, -0.35, 10.974]], "sites_fractional": [["O", 0.3543, 0.2468, 0.1169], ["Ta", 0.7895, 0.1027, 0.5218], ["Ta", 0.9502, 0.4471, 0.7979], ["Ta", 0.7485, 0.3627, 0.3581], ["O", 0.3053, 0.9686, 0.1654], ["O", 0.5404, 0.3892, 0.7749], ["O", 0.8956, 0.3649, 0.2931], ["Ta", 0.99, 0.6975, 0.2243], ["Ta", 0.0054, 0.2016, 0.0138], ["O", 0.4045, 0.7701, 0.1612], ["O", 0.5828, 0.6539, 0.1508], ["O", 0.6913, 0.1249, 0.653], ["Ta", 0.2564, 0.5413, 0.8549], ["Ta", 0.0667, 0.4022, 0.2944], ["O", 0.6883, 0.5763, 0.935], ["O", 0.4264, 0.4876, 0.2123], ["O", 0.0015, 0.1232, 0.1674], ["O", 0.8789, 0.6597, 0.1077], ["Ta", 0.2562, 0.8503, 0.2716], ["O", 0.0218, 0.3649, 0.6623], ["Ta", 0.226, 0.0811, 0.8025], ["Ga", 0.0993, 0.9113, 0.5752], ["O", 0.4592, 0.9167, 0.7708], ["O", 0.3813, 0.7614, 0.6063], ["O", 0.7406, 0.0538, 0.1542], ["O", 0.1388, 0.9658, 0.2967], ["O", 0.9105, 0.5889, 0.8931], ["O", 0.2743, 0.4798, 0.0045], ["O", 0.9809, 0.3341, 0.9144], ["Ta", 0.8088, 0.8322, 0.6616], ["O", 0.7074, 0.2809, 0.955], ["O", 0.4692, 0.0857, 0.2815], ["Ta", 0.4606, 0.6373, 0.2597], ["O", 0.6006, 0.8731, 0.2605], ["O", 0.0477, 0.5386, 0.2118], ["O", 0.0632, 0.2355, 0.378], ["O", 0.1592, 0.6386, 0.6007], ["Ta", 0.558, 0.8035, 0.0814], ["O", 0.8207, 0.7884, 0.8277], ["O", 0.6617, 0.89, 0.6805], ["O", 0.1075, 0.3134, 0.1149], ["O", 0.0461, 0.4876, 0.4451], ["Ta", 0.5157, 0.9822, 0.3851], ["O", 0.8757, 0.0414, 0.3548], ["O", 0.8642, 0.1322, 0.9778], ["O", 0.9875, 0.797, 0.6103], ["Ta", 0.0294, 0.0801, 0.3251], ["O", 0.3411, 0.6816, 0.8319], ["O", 0.536, 0.41, 0.0215], ["Ga", 0.6419, 0.6224, 0.5251], ["O", 0.3292, 0.0533, 0.9429], ["O", 0.1074, 0.165, 0.7229], ["Ta", 0.565, 0.0346, 0.7184], ["O", 0.1102, 0.1073, 0.9408], ["O", 0.4483, 0.316, 0.3361], ["O", 0.179, 0.9444, 0.7179], ["O", 0.4304, 0.3071, 0.5761], ["O", 0.7915, 0.4123, 0.7904], ["O", 0.3296, 0.1344, 0.6883], ["Ta", 0.2833, 0.6845, 0.5052], ["O", 0.9081, 0.2035, 0.5525], ["O", 0.2803, 0.2617, 0.8733], ["O", 0.8576, 0.9729, 0.5988], ["O", 0.3451, 0.5279, 0.4926], ["O", 0.3852, 0.8894, 0.3798], ["Ta", 0.8012, 0.6871, 0.9596], ["Ta", 0.4702, 0.7532, 0.7603], ["Ta", 0.7621, 0.9319, 0.2503], ["O", 0.5523, 0.1801, 0.0856], ["O", 0.1339, 0.7608, 0.1876], ["O", 0.3033, 0.6823, 0.3273], ["Ta", 0.7013, 0.128, 0.0027], ["O", 0.1058, 0.5294, 0.824], ["O", 0.5151, 0.9593, 0.0555], ["Ta", 0.0737, 0.2282, 0.5779], ["O", 0.7684, 0.7175, 0.5448], ["Ta", 0.3368, 0.3679, 0.4487], ["O", 0.8966, 0.8446, 0.2436], ["O", 0.0739, 0.0532, 0.5071], ["Ta", 0.4025, 0.2833, 0.7408], ["O", 0.7173, 0.2251, 0.4247], ["O", 0.957, 0.6794, 0.388], ["Ta", 0.4996, 0.3355, 0.1645], ["O", 0.3238, 0.4385, 0.7464], ["O", 0.6616, 0.0309, 0.8763], ["O", 0.185, 0.8172, 0.4565], ["O", 0.7071, 0.4859, 0.4641], ["O", 0.9186, 0.5615, 0.6558], ["O", 0.2243, 0.3893, 0.321], ["Ta", 0.4029, 0.0725, 0.0916], ["O", 0.5474, 0.7548, 0.9159], ["O", 0.6532, 0.3599, 0.2246], ["O", 0.51, 0.1731, 0.8007], ["Ta", 0.6511, 0.4151, 0.887], ["Ta", 0.0049, 0.6295, 0.5454], ["Ga", 0.2464, 0.3261, 0.0293], ["O", 0.5069, 0.0314, 0.5534], ["O", 0.5679, 0.6505, 0.6729], ["O", 0.6901, 0.9879, 0.4122], ["O", 0.5394, 0.6551, 0.4055], ["O", 0.7252, 0.8224, 0.0774], ["O", 0.219, 0.2857, 0.5323]]}, "run_times": ["r²SCAN and HSE06 on the channel in our DFT code, 2 runs (3 to 12 atoms): 24 to 45 s each on 16 vCPUs (AMD EPYC, Intel Xeon).", "melt, quench and vibrations of the glass with PET-MAD, 6 runs (102 atoms): 1,835 to 2,426 s each on 4 vCPUs (AMD EPYC).", "r²SCAN relaxation of the glass in our DFT code, 6 runs (102 atoms): 229 to 603 s each on 16 vCPUs (AMD EPYC).", "levels of the glass in our DFT code, once with HSE06 and twice with dielectric-dependent PBE0, 6 runs (102 atoms): 253 to 460 s each on 16 vCPUs (AMD EPYC, Intel Xeon).", "melt and quench of the film with PET-MAD, 16 runs (128 atoms): 971 to 2,256 s each on 4 vCPUs (AMD EPYC, Intel Xeon).", "relaxation of the sheet on the film with PET-MAD and D3, 16 runs (164 atoms): 318 to 765 s each on 4 vCPUs (AMD EPYC, Intel Xeon).", "r²SCAN+rVV10 relaxation of the stack in our DFT code, 16 runs (164 atoms): 89 to 148 s each on 16 vCPUs (AMD EPYC)."]}